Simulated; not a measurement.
{"title": "The residual resistivity of ZrN (rock salt) with Si on sites of Zr, 2.9 for each 100 of all its sites, which is 6% of its Zr sites", "composition, at.%": {"Zr": 47.1, "N": 50.0, "Si": 2.9}, "the perfect crystal": "ZrN (rock salt), Fm-3m (225)", "series": ["The residual resistivity of ZrN (rock salt) with Si on sites of Zr", "The residual resistivity of ZrN (rock salt) with defects, about 3 for each 100 of all the crystal's sites", "The residual resistivity of nitrides with Si on sites of the other element, about 3 for each 100 of all the crystal's sites"], "method": "The Kubo–Greenwood formula, summed by our own script on the levels and velocities of plane-wave PAW DFT in VASP 6.6.1, in r²SCAN, PBEsol and LDA, all on structures that PBEsol relaxed at 520 eV on 2×2×2 k-points. Each method has one self-consistent run on each cell, on 8 other inequivalent k-points, at 400 eV, with a Gaussian smearing of 0.1 eV and the PBE PAW datasets N, Si and Zr_sv. The runs have no spin, and no moments were tried. A periodic cell conducts perfectly by itself, so each one's conductivity, as a mean over directions, was summed with an added scattering rate η of 0.1 to 0.5 eV (a Lorentzian's half width), and fitted to 1/(ρ + aη) + cη. The result is the cells' mean ρ, and the extrapolation is our own. The atoms are at rest, so it leaves out phonons, as well as grain boundaries, surfaces, spin–orbit coupling and localisation beyond the cell.", "structures found by": "Three supercells of different shapes each had 104 Zr and 104 N sites. In each, 6 random Zr atoms were replaced by Si. Each cell was shaken and relaxed on the learned potential PET-MAD, and PBEsol then relaxed its atoms and its cell. The disorder is frozen in, and wasn't annealed. We didn't calculate whether the crystal would hold so much, or would hold it in this form, so a real film may instead have other defects, clusters or a second phase.", "our tests": "We compared about 680 of our results with about 3 defects for each 100 sites, in PBEsol, with the dilute limit by another method and program, which they needn't match exactly. In hosts with ample carriers, about 530 defects with no spin gave a median of 0.99 times that limit, with four fifths between 0.78 and 1.22 times, and all between 0.3 and 2.5. Another 70 weak scatterers, whose limit is under 5 µΩ·cm, gave 0.8 to 2.3 times, and 34 that were run with spin 0.2 to 1.9. In semimetals and other hosts with few carriers, 46 gave 0.1 to 3.3 times. That leaves out the cases that we call unresolved and ten whose guests lay in another place, and no larger amount was compared. The functionals share these errors, so their spread is no bound on them.", "lab check": "This method narrowly passed its lab check on crystals. r²SCAN (or PBEsol, for three with moments) was off by a factor of 1.32 on average, where our limit for passing is 1.35, against the measured residual resistivities of 21 crystals with 2 to 26% of vacancies or solutes. It gave 0.6 to 1.3 times the measured value, but 3.5 times for one nitride whose perfect crystal is unstable. It put in the right order all ten pairs that differ only in amount, and whose measured values differ by over 20%. None had interstitials or exchanged atoms, and none was of NiAl, TiN, Ru, Mo, Rh or Ir.", "results": {"r²SCAN": {"the residual resistivity, in µΩ·cm": 31.7, "the same from each cell alone, µΩ·cm": [40.3, 29.9, 24.9], "the same from η of 0.2 to 0.6 eV, µΩ·cm": 33.9, "the same for the perfect crystal, which should give zero, µΩ·cm": 0.1, "states at the Fermi level, per eV and atom": 0.31, "the perfect crystal's states there": 0.31}, "PBEsol": {"the residual resistivity, in µΩ·cm": 30.1, "the same from each cell alone, µΩ·cm": [37.9, 28.5, 24.0], "the same from η of 0.2 to 0.6 eV, µΩ·cm": 32.3, "the same for the perfect crystal, which should give zero, µΩ·cm": 0.1, "states at the Fermi level, per eV and atom": 0.32, "the perfect crystal's states there": 0.32}, "LDA": {"the residual resistivity, in µΩ·cm": 30.1, "the same from each cell alone, µΩ·cm": [37.8, 28.5, 24.0], "the same from η of 0.2 to 0.6 eV, µΩ·cm": 32.3, "the same for the perfect crystal, which should give zero, µΩ·cm": 0.1, "states at the Fermi level, per eV and atom": 0.32, "the perfect crystal's states there": 0.32}}, "the methods' range, as % of their mean": 5, "the resistivity over the number of defects for each 100 of all the sites, µΩ·cm": {"r²SCAN": 11, "PBEsol": 10, "LDA": 10}, "each element's rough share of the states at the Fermi level within the atoms' spheres, in r²SCAN, %": {"Zr": 81, "N": 17, "Si": 2}, "the relaxed cells, in PBEsol": {"density, g/cm³": 7.24, "the perfect crystal's density, g/cm³": 7.4, "swelling over the perfect crystal with as many sites, % by volume (unsure by 0.5 points or more)": -1.3, "the largest principal strain of any cell against the perfect crystal, at equal volumes, % (unsure by up to 2 points)": 0.2, "rms move of the atoms from their sites, Å": 0.11, "shortest and typical distance from an atom of the first element to the nearest of the second, Å": {"Si–Si": [2.85, 4.88], "Si–Zr": [2.97, 3.12], "Si–N": [1.8, 1.91], "Zr–Zr": [3.14, 3.18], "Zr–N": [2.21, 2.25], "N–N": [2.77, 3.18]}}, "the first cell": {"vectors, Å": [[6.803, -9.065, 6.799], [-11.332, -6.792, 0.002], [4.536, -6.795, -11.329]], "atoms, Å": [["N", -2.23, -18.14, -4.91], ["N", -2.26, -9.04, -9.05], ["N", 6.8, -15.85, -2.02], ["N", 9.06, -13.6, -2.24], ["N", 0.0, -17.84, -2.25], ["N", 2.25, -11.31, -6.8], ["N", 4.55, -9.05, -6.8], ["N", -4.54, -13.6, -7.03], ["N", -0.01, -15.86, -4.3], ["N", 2.27, -13.6, -4.52], ["N", 4.54, -11.32, -4.54], ["N", -4.53, -15.86, -4.53], ["N", 2.0, -15.86, -2.26], ["N", 4.55, -13.6, -2.26], ["N", 6.81, -11.32, -2.27], ["N", -2.13, -15.87, -2.27], ["N", -4.53, -9.03, -6.81], ["N", 4.79, -15.86, 0.0], ["N", 6.81, -13.83, 0.0], ["N", -2.26, -18.12, -0.02], ["N", -2.27, -11.32, -6.81], ["N", 0.01, -8.82, -6.8], ["N", 2.01, -6.79, -6.8], ["N", -6.79, -11.34, -6.81], ["N", -2.27, -13.59, -4.53], ["N", 0.01, -11.32, -4.52], ["N", 2.28, -9.05, -4.3], ["N", 4.54, -6.8, -4.52], ["N", -4.53, -11.33, -4.52], ["N", 0.01, -13.85, -2.26], ["N", 2.27, -11.08, -2.27], ["N", 4.34, -9.06, -2.27], ["N", -4.53, -13.61, -2.26], ["N", 0.02, -15.85, -0.23], ["N", 2.26, -13.6, -0.01], ["N", 4.54, -11.32, -0.01], ["N", -4.53, -15.87, -0.03], ["N", -4.54, -6.79, -4.52], ["N", 4.54, -13.59, 2.25], ["N", 6.8, -11.33, 2.26], ["N", -2.26, -15.86, 2.28], ["N", -2.27, -9.06, -4.53], ["N", 0.01, -6.79, -4.74], ["N", 2.26, -4.53, -4.54], ["N", -6.79, -9.06, -4.53], ["N", -2.26, -11.32, -2.26], ["N", 0.26, -9.06, -2.27], ["N", 2.27, -7.03, -2.27], ["N", -6.79, -11.32, -2.25], ["N", -2.26, -13.59, -0.01], ["N", 0.0, -11.32, -0.02], ["N", 2.28, -9.06, -0.24], ["N", 4.54, -6.8, -0.03], ["N", -4.52, -11.34, -0.02], ["N", 0.01, -13.59, 2.28], ["N", 2.26, -11.31, 2.27], ["N", 4.54, -9.06, 2.29], ["N", -4.53, -13.6, 2.55], ["N", -6.79, -6.79, -2.28], ["N", 2.25, -13.59, 4.53], ["N", 4.53, -11.31, 4.54], ["N", -4.54, -15.61, 4.54], ["N", -4.52, -9.06, -2.26], ["N", -2.27, -6.79, -2.27], ["N", 0.01, -4.52, -2.26], ["N", -9.07, -9.07, -2.26], ["N", -2.28, -9.07, -0.01], ["N", 0.01, -6.79, -0.02], ["N", 2.27, -4.53, 0.0], ["N", -6.8, -9.07, 0.02], ["N", -2.27, -11.33, 2.29], ["N", 0.0, -9.06, 2.28], ["N", 2.27, -6.78, 2.28], ["N", -6.78, -11.35, 2.69], ["N", -2.54, -13.6, 4.53], ["N", -0.02, -11.33, 4.53], ["N", 2.26, -9.05, 4.53], ["N", 4.73, -6.67, 4.54], ["N", -0.12, -18.24, -6.79], ["N", -6.81, -4.53, 0.0], ["N", 6.79, -18.12, -4.53], ["N", 9.07, -15.85, -4.54], ["N", 0.01, -20.4, -4.82], ["N", -4.53, -6.79, 0.0], ["N", -2.27, -4.52, 0.0], ["N", 0.01, -2.26, 0.01], ["N", -9.07, -6.8, 0.22], ["N", -4.53, -9.06, 2.3], ["N", -2.28, -6.79, 2.27], ["N", 0.01, -4.53, 2.28], ["N", -4.53, -15.63, -9.05], ["N", 2.25, -15.85, -6.8], ["N", 4.54, -13.58, -6.8], ["N", 6.81, -11.34, -6.8], ["N", -2.25, -15.88, -6.79], ["N", 2.26, -18.12, -4.53], ["N", 4.55, -15.86, -4.54], ["N", 6.81, -13.59, -4.55], ["N", -2.49, -13.6, -9.05], ["N", 0.0, -11.33, -9.05], ["N", 2.26, -9.04, -9.04], ["N", -6.53, -13.57, -9.05], ["N", -4.53, -11.6, -9.05], ["N", 0.0, -13.58, -6.8], ["Si", -1.96, -18.4, -6.78], ["Si", -4.53, -13.58, -9.04], ["Si", 0.05, -15.85, -2.27], ["Si", 0.01, -6.78, -6.81], ["Si", 2.27, -9.04, -2.27], ["Si", -4.47, -13.71, 4.54], ["Zr", 6.77, -13.56, -6.8], ["Zr", 2.26, -20.38, -4.51], ["Zr", 4.51, -18.12, -4.51], ["Zr", 6.81, -15.85, -4.54], ["Zr", 9.09, -13.61, -4.5], ["Zr", 0.0, -13.59, -9.05], ["Zr", 2.28, -11.3, -9.06], ["Zr", 4.54, -9.04, -9.05], ["Zr", -0.02, -15.82, -6.8], ["Zr", 2.26, -13.58, -6.78], ["Zr", 4.5, -11.3, -6.79], ["Zr", 0.02, -18.14, -4.49], ["Zr", 2.26, -15.87, -4.52], ["Zr", 4.54, -13.6, -4.51], ["Zr", 6.82, -11.33, -4.56], ["Zr", 0.02, -20.39, -2.26], ["Zr", 2.24, -18.12, -2.28], ["Zr", 4.54, -15.85, -2.26], ["Zr", 6.82, -13.57, -2.28], ["Zr", -2.29, -11.31, -9.07], ["Zr", 0.0, -9.06, -9.06], ["Zr", 2.27, -6.77, -9.06], ["Zr", -4.51, -15.88, -6.78], ["Zr", -2.26, -13.57, -6.79], ["Zr", 0.0, -11.35, -6.78], ["Zr", 2.27, -9.05, -6.81], ["Zr", 4.54, -6.8, -6.8], ["Zr", -2.26, -15.86, -4.55], ["Zr", -0.01, -13.59, -4.53], ["Zr", 2.26, -11.32, -4.52], ["Zr", 4.54, -9.05, -4.54], ["Zr", -2.24, -18.14, -2.25], ["Zr", 2.26, -13.6, -2.26], ["Zr", 4.53, -11.34, -2.27], ["Zr", 0.01, -18.13, -0.02], ["Zr", 2.26, -15.85, -0.01], ["Zr", 4.53, -13.6, -0.01], ["Zr", 6.8, -11.29, 0.0], ["Zr", -4.53, -11.31, -6.81], ["Zr", -2.26, -9.05, -6.79], ["Zr", 2.27, -4.54, -6.81], ["Zr", -4.54, -13.6, -4.53], ["Zr", -2.26, -11.32, -4.54], ["Zr", 0.0, -9.06, -4.53], ["Zr", 2.28, -6.79, -4.54], ["Zr", -4.51, -15.87, -2.28], ["Zr", -2.25, -13.61, -2.28], ["Zr", 0.02, -11.3, -2.27], ["Zr", 4.53, -6.81, -2.27], ["Zr", -2.27, -15.85, -0.01], ["Zr", 0.01, -13.59, 0.01], ["Zr", 2.28, -11.34, -0.01], ["Zr", 4.54, -9.05, 0.01], ["Zr", -2.25, -18.13, 2.26], ["Zr", 0.01, -15.85, 2.29], ["Zr", 2.27, -13.59, 2.24], ["Zr", 4.53, -11.32, 2.26], ["Zr", -6.8, -11.33, -4.55], ["Zr", -4.52, -9.06, -4.55], ["Zr", -2.26, -6.8, -4.54], ["Zr", 0.0, -4.53, -4.54], ["Zr", -4.52, -11.34, -2.25], ["Zr", -2.25, -9.05, -2.27], ["Zr", 0.01, -6.8, -2.26], ["Zr", 2.26, -4.51, -2.26], ["Zr", -4.53, -13.61, -0.01], ["Zr", -2.27, -11.34, 0.01], ["Zr", 0.01, -9.06, -0.01], ["Zr", 2.29, -6.78, 0.02], ["Zr", -4.53, -15.86, 2.24], ["Zr", -2.27, -13.6, 2.26], ["Zr", 0.0, -11.33, 2.25], ["Zr", 2.27, -9.04, 2.28], ["Zr", 4.53, -6.81, 2.25], ["Zr", -2.26, -15.86, 4.53], ["Zr", -0.01, -13.6, 4.54], ["Zr", 2.27, -11.32, 4.54], ["Zr", 4.54, -9.06, 4.54], ["Zr", -6.81, -9.05, -2.26], ["Zr", -4.53, -6.79, -2.26], ["Zr", -2.25, -4.54, -2.27], ["Zr", 0.0, -2.28, -2.27], ["Zr", -6.79, -11.33, -0.01], ["Zr", -4.54, -9.07, 0.03], ["Zr", -2.27, -6.8, -0.01], ["Zr", 0.02, -4.52, 0.01], ["Zr", -4.54, -11.33, 2.26], ["Zr", -2.27, -9.07, 2.26], ["Zr", 0.01, -6.79, 2.25], ["Zr", 2.29, -4.56, 2.29], ["Zr", -2.28, -11.33, 4.55], ["Zr", -0.02, -9.08, 4.54], ["Zr", -9.04, -9.07, 0.02], ["Zr", -6.81, -6.81, 0.01], ["Zr", -4.55, -4.52, 0.02], ["Zr", -2.26, -2.24, 0.01], ["Zr", 4.53, -6.79, -11.3], ["Zr", -6.8, -9.08, 2.31]]}, "run_times": ["relaxations with the learned potential PET-MAD, and not DFT, 4 runs (208 atoms): 28 to 69 s each on 4 vCPUs (AMD EPYC).", "PBEsol relaxation, in VASP, 7 runs (208 atoms): 1,227 to 11,926 s each on 32 vCPUs (AMD EPYC, Intel Xeon).", "r²SCAN single point with optical matrix elements, in VASP, 6 runs (208 atoms): 1,809 to 3,418 s each on 32 vCPUs (AMD EPYC, Intel Xeon).", "PBEsol single point with optical matrix elements, in VASP, 6 runs (208 atoms): 1,784 to 2,676 s each on 32 vCPUs (AMD EPYC, Intel Xeon).", "LDA single point with optical matrix elements, in VASP, 6 runs (208 atoms): 1,649 to 2,613 s each on 32 vCPUs (AMD EPYC, Intel Xeon)."]}